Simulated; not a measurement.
{"film": "amorphous In–Ga–Zn oxide (In:Ga:Zn = 3:2:1)", "defect": "one added H", "method": "Plane-wave PAW DFT in VASP 6.6.1, with the potentials In_d, Ga_d_GW, Zn, O and H, at 450 eV, in a periodic amorphous cell of about 72 metal atoms, made self-consistent at the one k-point (¼, ¼, ¼). Each run begins with a rough one in PBEsol, which in a charged cell gives a BRMIX warning, as it starts from neutral atoms. Every run is a single point at a structure that r²SCAN relaxed in our DFT code, in a cell that a learned potential had quenched. A defect's structure is a minimum from a search about one site. It needn't be the lowest there, nor its charge the stable one. The cell has one defect for about 100 O, and a uniform background cancels any charge. Its O are matched to the perfect film's by the least movement, which also names any vacant site, and a distance from the defect is from the nearest of that site and its H. r²SCAN and LAK are meta-GGAs, and HSE06 is a screened hybrid. A shift is a core electron's binding energy, as XPS sees it, less its element's mean in the perfect cell. An initial-state shift has no hole, and is that of the depth of r²SCAN's 1s level, for the metals too. A shift with the hole comes from the cost in total energy of taking an electron from one atom's O 1s, In 3d, Ga 2p or Zn 2p shell and out of the cell, while the valence electrons relax, without spin, and the atoms and the other core electrons are held. That cost less the 1s level's depth is set against its mean over eight O, or two atoms of that metal, drawn at random from the perfect cell, and the difference is added to the initial-state shift. A defect's cell is aligned with the perfect one on the levels of the half of the atoms that lie furthest from the defect. The atoms described are any hydroxyl's O, the nearest metal to any H on metal and, where electrons are trapped, the nearby metal or pair of metals whose spheres gain most s electrons in r²SCAN. Beside an H, those must also match the metals that hold the electrons in our DFT code. If that leaves no O or no metal, the most changed one is added, which is that within 4 Å whose 1s level the defect moves most, up or down. In, Ga and Zn count as bonded to O within 2.65, 2.35 and 2.5 Å, and to H within 2.45, 2.2 and 2.25, and H to O within 1.3.", "film's_making": "The film is modelled by 8 cubic, periodic and stoichiometric cells of 174 atoms, with no surface and no hydrogen of their own. A learned potential cooled each from a melt, at 10 K/ps from 1,900 to 700 K, at no pressure. r²SCAN relaxed the cells to zero pressure, though a cube keeps a shear stress of about 1 GPa, and aged them: it put a vacancy (neutral, and +2) or a proton at each O, or a hydride beside each metal atom, relaxed, undid that and relaxed again, and kept any form that was over 0.04 eV lower with no O–O or metal–metal bond. A wider search can still find lower ones. A sputtered or ALD film isn't made so, and its structure may differ.", "known_errors": "An initial-state shift can have the wrong sign beside a defect: in our first 450 or so defects, r²SCAN's hole added 0.4 to 1.0 eV at a hydroxyl, and took 0.3 to 1.0 eV from a metal with trapped electrons, 0.2 ± 0.1 from a hydride's metal and 0.1 ± 0.2 from an O beside a vacancy. Beside a charged defect that was alone, with no free carriers, the shifts would be roughly 0.2 eV higher for each positive charge and lower for each negative one, which can be 100% of them, and that isn't added. The few drawn atoms leave the zero of the shifts with a hole unsure by about 0.04 eV, or 8% of a shift of 0.5 eV. In five defects' cells, a cutoff of 600 eV or four k-points moved r²SCAN's shifts by at most 0.01 eV, or 2% of their mean size. Between gases, such shifts were within about 5% of those of PySCF with all electrons, though each metal had only two or three gases. No larger cell was tried, and no second code has repeated a film.", "lab_check": "Against hydroxyls' measured O 1s shifts in eight crystalline hydroxides and oxyhydroxides, r²SCAN's were 14% (0.16 eV) off on average, mostly too small, which passes our bar of 25%. LAK's and HSE06's were 12% off. In amorphous InGaZnO₄, ZnGa₂O₄ and ZnAl₂O₄, seven separations of O 1s from a metal's line, less the same in that metal's own oxide, were 92% (0.23 eV) off in r²SCAN, which misses that bar, though the sources themselves scatter by 0.1 to 0.3 eV. The shifts of metal–metal bonds in GaSe and InSe had the right sign and were 33% too small, but are too few for a test. No shift at a vacancy or a hydride was checked.", "series": "XPS shifts: added H atoms in amorphous In–Ga–Zn oxide (In:Ga:Zn = 3:2:1)", "cell": {"name": "cell 1, site 159", "atoms_with_no_defect": "In36 Ga24 Zn12 O102", "side_Å": 13.07, "film's_density_g/cm³": 6.15}, "charge": "−1", "hydrogen_is": "H on metal", "atoms_within_4_Å_of_the_defect_or_described_below,_by_their_numbers_in_this_cell,_xyz_in_Å": "H 174: 0.00 0.00 0.00; In 33: 0.54 1.31 -1.20; In 13: -1.81 -0.48 -0.42; O 75: -1.43 -0.06 1.88; O 159: 2.17 -0.45 -1.01; O 74: -0.77 -1.98 -1.52; Zn 62: 0.23 -1.05 2.44; O 114: -1.61 1.14 -1.82; O 116: -0.29 2.65 0.38; O 91: 1.22 -2.18 1.27; In 25: -1.16 2.03 2.18; In 29: 0.18 -3.26 -0.23; O 86: 2.41 2.21 -0.35; Ga 41: 2.73 -1.85 0.25; In 15: 1.57 -1.40 -2.76; O 88: 0.76 0.59 -3.34; Ga 45: 3.56 0.75 -0.49; O 165: -3.05 -1.99 0.60; O 143: 3.58 -0.33 1.16; O 93: 2.13 -3.04 -1.18; O 149: 1.33 -0.04 3.66; O 112: -3.90 0.19 -0.62; O 99: 0.72 3.20 -2.24", "about_this_form": ["This form came from a search for H on metal, which usually isn't the lowest at this charge: in r²SCAN a hydroxyl beside a metal–metal bond is often lower."], "atoms": [{"line": "O 1s of atom 114", "is": "the most changed O within 4 Å", "neighbours_(and_how_many_O_each_metal_has)": "Zn at 2.06 Å (5 O), In at 2.15 Å (5 O), In at 2.16 Å (6 O), In at 2.24 Å (6 O)", "from_the_defect_Å": 2.68, "in_the_perfect_film": "In at 2.09 Å (5 O), In at 2.16 Å (6 O), Zn at 2.21 Å (5 O), In at 2.22 Å (6 O)", "moved_from_there_Å": 0.15, "initial-state_shift_in_r²SCAN_eV": -0.65, "of_which_the_change_from_the_perfect_film_eV": -0.49, "shift_with_the_hole_eV": {"r²SCAN": -0.84, "LAK": -0.85, "HSE06": -0.88}}, {"line": "In 3d of atom 33", "is": "the nearest metal to an H on metal", "neighbours": "O at 2.16, 2.24, 2.24, 2.24, 2.26 and 2.40 Å; H at 1.86 Å; nearest metal In at 3.06 Å", "from_the_defect_Å": 1.86, "in_the_perfect_film": "O at 2.13, 2.16, 2.17, 2.19, 2.24 and 2.25 Å; nearest metal Ga at 3.09 Å", "moved_from_there_Å": 0.15, "initial-state_shift_in_r²SCAN_eV": -0.16, "of_which_the_change_from_the_perfect_film_eV": -0.13, "shift_with_the_hole_eV": {"r²SCAN": -0.3, "LAK": -0.28, "HSE06": -0.38}}], "other_atoms_within_4_Å": {"columns": "the atom (and its neighbours), its distance from the defect in Å, its initial-state shift in r²SCAN, and the change in that from the perfect film, in eV", "rows": ["In 13 (5 O and 1 H, was 5 O) 1.92 0.18 -0.12", "O 75 (In3Zn) 2.36 0.31 -0.42", "O 159 (In2Ga2) 2.43 -0.19 -0.38", "O 74 (In2Zn) 2.62 -0.29 -0.33", "Zn 62 (4 O) 2.67 0.16 -0.09", "O 116 (In4) 2.70 -0.60 -0.28", "O 91 (InGaZn) 2.81 -0.37 -0.13", "In 25 (5 O) 3.19 -0.21 -0.09", "In 29 (5 O) 3.28 -0.37 -0.13", "O 86 (In3Ga) 3.29 0.09 0.01", "Ga 41 (5 O) 3.31 -0.26 -0.24", "In 15 (5 O) 3.47 -0.13 -0.10", "O 88 (In4) 3.47 -0.33 -0.03", "Ga 45 (5 O) 3.68 -0.21 -0.11", "O 165 (In3Ga) 3.69 0.21 -0.09", "O 143 (InGa2Zn) 3.78 -0.06 -0.20", "O 93 (In3Ga) 3.89 -0.18 -0.21", "O 149 (InGaZn) 3.90 0.12 -0.11", "O 112 (In2GaZn) 3.96 -0.10 -0.10", "O 99 (In4) 3.97 -0.48 -0.02"]}, "initial-state_shifts_in_r²SCAN_of_the_cell's_102_O": {"mean_change_from_the_perfect_film_of_the_14_within_4_Å_eV": -0.2, "greatest_eV": {"here": 1.06, "at_the_same_sites_in_the_perfect_film": 1.12}, "number_over_+0.8_eV": {"here": 1, "at_the_same_sites_in_the_perfect_film": 1}}, "rough_addition_to_the_shifts_beside_the_defect_if_it_were_alone,_with_no_background_or_free_carriers,_as_a_point_charge_in_the_film's_calculated_static_permittivity_eV": -0.18, "mean_seconds_for_one_hole_on_16_vCPUs,_with_the_last_two_starting_from_r²SCAN's_orbitals": {"the start in PBEsol": 296, "r²SCAN": 490, "LAK": 742, "HSE06": 3666}, "run_times": ["r²SCAN ground state, with core levels and field gradients, in VASP, 2 runs (174 to 175 atoms): 734 to 1,006 s each on 16 vCPUs (AMD EPYC).", "single points with a core hole in r²SCAN, then LAK, then HSE06, in VASP, 2 runs (175 atoms): 4,482 to 5,909 s each on 16 vCPUs (AMD EPYC, Intel Xeon).", "LAK ground state, with core levels and field gradients, in VASP (175 atoms): 1,170 s on 16 vCPUs (Intel Xeon).", "HSE06 ground state, with core levels and field gradients, in VASP (175 atoms): 2,755 s on 16 vCPUs (AMD EPYC)."]}